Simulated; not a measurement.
{"formula": "GdPoCl", "space_group": "P4/nmm", "property": "Bader charges", "method": {"name": "r²SCAN+rVV10, with Bader's analysis of the density", "program": "our DFT code", "known_error": "In our tests on over 100 crystals, our DFT code's and VASP's mean charges of an element differed by 0.01 e in the median, and by about 0.3 e at most, in perchlorates, where our DFT code's match a calculation with all the electrons."}, "notes": ["A Bader charge is not an oxidation state: in a salt it's usually smaller, and in an alloy it also counts how the atoms share the space.", "Our own script averages the atoms' charges, and gives any maximum of the density on a bond between two like atoms of a non-metal or metalloid to those atoms.", "The values leave out spin–orbit coupling.", "The remaining notes are on the crystal's structure and ground state.", "Nearly all the compounds of Po from which the hull is built are copies of like elements' compounds, so a missing competing phase is likelier than usual.", "The ground state's two gaps alone don't show whether spin–orbit coupling has inverted the bands.", "Without spin–orbit coupling, the gap in r²SCAN+rVV10 of a compound of Pb, Bi or Po can be far wider than the real one, as it is in PbTe and Bi₂Te₃.", "With spin–orbit coupling a gap in r²SCAN+rVV10 is usually too narrow, unless the bands are inverted, so it needn't be nearer the real one than the gap without.", "r²SCAN+rVV10 can choose the wrong magnetic order, or give one to a crystal that really has none."], "values": {"mean_charges_e": {"Gd": 1.82, "Po": -1.03, "Cl": -0.79}, "mean_basin_volumes_Å3": {"Gd": 18.0, "Po": 39.8, "Cl": 22.9}}, "structure": {"origin_choice": 2, "cell": {"a": 4.434, "c": 8.208}, "sites": [["Gd", "2c", 0.25, 0.25, 0.2311], ["Po", "2c", 0.25, 0.25, 0.6337], ["Cl", "2a", 0.75, 0.25, 0]], "relaxed_in": "r²SCAN+rVV10", "starting_structure": "a guess, made by putting other elements into another crystal's structure, with its cell estimated from like compounds, by learned potentials and a fit to DFT's volumes"}, "ground_state": {"method": "r²SCAN+rVV10", "program": "our DFT code", "energy_above_hull_meV_per_atom": 0, "magnetic_order": "antiferromagnetic"}, "run_times": {"this_property": ["Our DFT code, r²SCAN+rVV10 single point with Bader charges (12 atoms, 108 k-points, spin-polarised): 69 s on 16 vCPUs (Intel Xeon)."]}}